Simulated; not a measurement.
{"formula": "Tb(CH3ON)2(HCO2)3", "space_group": "C2", "property": "relaxed structure and formation energy", "method": {"name": "r²SCAN", "program": "our DFT code", "known_error": "On compounds of trivalent lanthanides with 4f in the core in our tests, it missed measured volumes by 1.5% and five formation enthalpies by 0.1 eV per atom on average. Its competing phases and elements may have used any of our builds. Put on one zero, their energies agreed within 0.13 meV per atom in nine of ten, but about one magnetic run in fifty ended in another state."}, "notes": ["The hull is built from a list of measured and predicted phases of these elements, in the same method. Most of those were relaxed by a learned potential and then loosely by DFT, which in a few left the potential's cell as it was.", "The formation energy leaves out zero-point energy, which matters with so much hydrogen, and in our tests those of compounds rich in N–H bonds lay 0.06 to 0.19 eV per atom below their measured enthalpies.", "An organic compound can lie far above the hull and still keep, since its bonds change only over high barriers.", "A label such as H1 counts that element's sites, in the structure's order.", "Another structure of this formula may hold other molecules, as an isomer does, and then isn't a form of the same compound.", "Tb is calculated as trivalent, with its 4f electrons held in the core, so their moment and levels are left out. Its PAW file is pslibrary's, regenerated with an added f projector that was set by agreement with VASP.", "Holding 4f in the core leaves false steps in formation energy from one lanthanide to the next. In our tests against measurement, and relative to La₂O₃, the sesquioxides in plain r²SCAN are bound too weakly by 0.4 eV for each Pr, 0.25 for Nd and 0.1 for Sm, and too strongly by up to 0.1 for Tb to Er and 0.2 for Tm. Gd's and Lu's, with 4f in the valence, are 0.15 and 0.2 too weak on that scale. The steps are smaller in alloys. The energy above the hull mostly cancels these steps. A frozen 4f shell overstates the lanthanides' contraction. In our r²SCAN tests against measured cells, insulators' volumes were typically 2% too large with Pr or Nd and 1 to 2% too small with Dy to Tm, against 0.5% too large with Y, La or Lu. Tb's filled 4f level can really lie above the anions' bands, and narrow the gap greatly. Tb₂O₃'s measured optical gap is 3.8 eV (quoted by Gillen et al., arXiv:1208.0503), while in our test HSE06 gave 5.1 with Tb's 4f shell frozen.", "The gap in r²SCAN is usually too narrow, unless a real 4f level lies inside it."], "structure": {"cell": {"a": 11.339, "b": 7.078, "c": 6.542, "beta": 109}, "sites": [["N", "4c", 0.1506, 0, 0.9709], ["H", "2a", 0, 0.3987, 0], ["H", "4c", 0.0128, 0.0217, 0.6829], ["H", "4c", 0.1245, 0.8637, 0.9758], ["H", "4c", 0.1883, 0.8549, 0.393], ["H", "4c", 0.2184, 0.0591, 0.0978], ["Tb", "2b", 0, 0.4824, 0.5], ["C", "2a", 0, 0.553, 0], ["C", "4c", 0.089, 0.0992, 0.7998], ["C", "4c", 0.2395, 0.7813, 0.5446], ["O", "4c", 0.004, 0.6366, 0.8321], ["O", "4c", 0.1123, 0.2663, 0.7673], ["O", "4c", 0.1469, 0.3131, 0.3706], ["O", "4c", 0.177, 0.67, 0.6205]], "relaxed_in": "r²SCAN", "before_relaxation": {"source": "a measured one from the Crystallography Open Database", "space_group": "C2", "cell": {"a": 11.338, "b": 7.168, "c": 6.608, "beta": 109.69}, "sites": [["N", "4c", 0.1517, 0, 0.9641], ["H", "2a", 0, 0.4267, 0], ["H", "4c", 0.0245, 0.0461, 0.6952], ["H", "4c", 0.1309, 0.8858, 0.9729], ["H", "4c", 0.1949, 0.8379, 0.3988], ["H", "4c", 0.2145, 0.0474, 0.0636], ["Tb", "2b", 0, 0.4904, 0.5], ["C", "2a", 0, 0.556, 0], ["C", "4c", 0.0905, 0.104, 0.8], ["C", "4c", 0.2361, 0.7894, 0.5349], ["O", "4c", 0.0076, 0.6361, 0.8375], ["O", "4c", 0.1088, 0.2699, 0.7666], ["O", "4c", 0.1535, 0.3305, 0.3812], ["O", "4c", 0.1721, 0.6867, 0.6162]]}}, "values": {"formation_energy_eV_per_atom": -1.066, "energy_above_hull_meV_per_atom": 122, "band_gap_eV": 5.17, "gap_is_direct": false, "least_direct_gap_eV": 5.22, "density_g_per_cm3": 2.57, "volume_Å3_per_atom": 9.93, "magnetic_order_without_4f_moments": "none", "dimensions_of_bonding": 3, "is_polar": true, "nearest_neighbours_Å": {"N–H": 1.01, "H–C": 1.09, "C–O": 1.25, "Tb–O": 2.32}, "neighbours": {"N": "2 H at 1.01 and 1.02 Å (121° apart) and 1 C at 1.31 Å", "H1, H2 and H4": "1 C at 1.09 to 1.10 Å", "H3": "1 N at 1.01 Å, facing 1 O at 2.12 Å (N–H···O 149°)", "H5": "1 N at 1.02 Å, facing 1 O at 2.00 Å (N–H···O 167°)", "Tb": "8 O (2 at 2.32, 2 at 2.36 and 4 at 2.42 Å)", "C1 and C3": "1 H at 1.09 to 1.10 Å and 2 O at 1.25 to 1.26 Å (O–C–O 124 to 125°)", "C2": "1 H at 1.10 Å, 1 O at 1.25 Å and 1 N at 1.31 Å (O–C–N 125°)", "O1, O2, O3 and O4": "1 C at 1.25 to 1.26 Å and 1 Tb at 2.32 to 2.42 Å"}, "lowest_mixture_of_other_formulas": [{"formula": "NH4HCO3", "space_group": "Pccn", "share_of_atoms": 0.4, "formation_energy_eV_per_atom": -0.936, "structure_is_from": "the Materials Project"}, {"formula": "Tb(CO3)(OH)", "space_group": "P2_12_12_1", "share_of_atoms": 0.28, "formation_energy_eV_per_atom": -2.356, "structure_is_by_analogy": true}, {"formula": "NH4CH2O2N", "space_group": "Ibam", "share_of_atoms": 0.22, "formation_energy_eV_per_atom": -0.701, "structure_is_from": "the Materials Project"}, {"formula": "C", "share_of_atoms": 0.1}], "energy_above_that_mixture_meV_per_atom": 122}, "measured": ["Measured at an unlisted temperature: a = 11.338 Å, b = 7.168 Å, c = 6.608 Å and β = 109.69° (Samarasekere et al., Crystal Growth & Design, 2015; COD 4512647). The relaxed volume is 1.8% smaller. In the measured cell, the relaxed fractional coordinates put every atom but H within 0.12 Å of its measured place, and every H within 0.26 Å. A measured place of H is often rough, above all where it was found with X-rays, which hardly see H and put it too near the atom that it is bonded to.", "Measured: volume 10.11 Å³/atom (293 K, diffraction)."], "notes_on_the_results": {"notes": ["DFT reaches this structure both by itself and after a learned potential has taken the relaxation's first steps. No distortion of lower symmetry was looked for, except any that an order of spins or orbitals brings, so the crystal may be unstable against one.", "The formation energy is relative to N₂ molecules, H₂ molecules, hcp Tb (taken without spin, though weak 5d moments would lower that metal by about 20 meV per atom in r²SCAN with 4f frozen), graphite and O₂ molecules.", "Another structure of this formula, a measured one (COD 1562662) in space group C222_1, lies 6 meV per atom below the crystal. That structure has a formation energy of −1.073 eV per atom and 10.5 Å³ per atom, and is listed with 50 atoms in its primitive cell. On its own mesh of k-points, that structure's gap is 5.1 eV in r²SCAN.", "No moments survive from a start with parallel spins.", "The band gap is indirect, from the zone-boundary point k = (1, 0, −0.5) to a point near k = (0.03, 0.55, −0.5). The least direct gap lies at a point near k = (0, 0.59, 0.5). Here k is in the reciprocal axes of the conventional cell."]}, "run_times": {"relaxation_and_ground_state": ["The learned potential PET-OMat, first guess at the structure, which DFT may not use (25 atoms): 19 s on 4 vCPUs (AMD EPYC).", "Our DFT code, r²SCAN single point, 3 runs (25 atoms): from 9 s (48 k-points, spin-polarised) to 15 s (180 k-points) on 16 vCPUs (AMD EPYC), summing to 35 s.", "Our DFT code, r²SCAN relaxation, 2 runs (25 atoms): 18 s (48 k-points, 10 steps) and 21 s (24 k-points, 9 steps) on 16 vCPUs (AMD EPYC).", "Our DFT code, r²SCAN single point with band energies, 3 runs (25 atoms, 48 k-points): from 7 s (bands at 28 k-points) to 15 s (bands at 85 k-points) on 16 vCPUs (AMD EPYC), summing to 31 s.", "Together these used 29 vCPU-minutes."]}}